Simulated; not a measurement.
{"formula": "Sr2Pt3Al4Si", "space_group": "P-4m2", "property": "orbital make-up of the electronic states", "method": {"name": "r²SCAN, with Löwdin's projections of the states", "program": "our DFT code", "known_error": "In our tests on 61 crystals, our DFT code and VASP agreed within 0.05 eV on a centre and 1 point on a share nine times in ten, but another choice of orbitals often changes a share by 10 to 60% of itself, and typically moves a centre by 0.1 eV, or by 0.3 for an early metal's d and 0.7 for a metal's p."}, "notes": ["Our DFT code projects the states on free atoms' orbitals, made orthogonal by Löwdin's method, and our own script averages over energy, so counts and shares are approximate.", "A shell's centre is the mean energy of the middle 80% of its filled states, over all its element's atoms, and its marks are the means around their 10% and 90% points. Its count includes its share of the bonds, so a formally empty shell has one too.", "Energies are from the Fermi level, and states are counted down to −12 eV, or −17 for Al 3p and Si 3p. A shell may have gaps between its marks, so its centre is a mean and needn't be a level. Weight in a distant band can pull a mark far out, and the centre too.", "Densities of states are of both spins, and are converged to about 5%, except beside narrow peaks and in dips. Those at the Fermi level are averaged over about 0.1 eV, so beside a steep edge they take in its tail.", "The rest of the states lies in shells that aren't named, such as most elements' outer s, or in no orbital, as between the atoms. Most metals' empty p shells aren't projected on, so their neighbours' counts and shares take in part of that weight.", "The empty d shell of Sr is projected on for the shares, and not for the counts.", "The d shell of Sr is wide enough to take in part of the neighbours' states, so its weight at the Fermi level can be too high.", "These states are calculated without spin–orbit coupling, which would split Pt 5d."], "structure": {"cell": {"a": 4.325, "c": 10.547}, "sites": [["Sr", "2g", 0, 0.5, 0.2457], ["Pt", "1a", 0, 0, 0], ["Pt", "2g", 0, 0.5, 0.6268], ["Al", "1c", 0.5, 0.5, 0.5], ["Al", "1d", 0, 0, 0.5], ["Al", "2g", 0, 0.5, 0.8692], ["Si", "1b", 0.5, 0.5, 0]], "relaxed_in": "r²SCAN", "starting_structure": "a calculated one from the Alexandria database"}, "values": {"filled_shells": {"Pt 5d": {"electrons_per_atom": 9.2, "centre_eV": -3.75, "lower_mark_eV": -5.1, "upper_mark_eV": -2.3}, "Al 3p": {"electrons_per_atom": 2.2, "centre_eV": -3.4, "lower_mark_eV": -7.3, "upper_mark_eV": -0.4}, "Si 3p": {"electrons_per_atom": 3.1, "centre_eV": -3.55, "lower_mark_eV": -6.9, "upper_mark_eV": -0.9}}, "states_at_the_fermi_level_per_eV_per_atom": 0.46, "mean_states_per_eV_per_atom_in_ranges_from_the_fermi_level": {"−1.5 to 0 eV": 0.39, "−0.3 to 0 eV": 0.47, "0 to 0.3 eV": 0.47, "0 to 1.5 eV": 0.39}, "shares_at_the_fermi_level_percent": {"Al 3p": 41, "Sr 4d": 22, "Pt 5d": 15, "Si 3p": 5, "the rest": 17}, "states_at_the_fermi_level_per_eV_per_atom_of_its_element": {"Sr 4d": 0.5, "Pt 5d": 0.23, "Al 3p": 0.47, "Si 3p": 0.23}}, "ground_state": {"method": "r²SCAN", "program": "our DFT code", "energy_above_hull_meV_per_atom": 112, "magnetic_order": "none"}, "notes_on_the_results": {"notes": ["Within 1.5 eV of the Fermi level the density of states, per eV and atom and averaged over about 0.1 eV, is highest (0.48) at +0.35 eV. Within 1.5 eV of the Fermi level it is lowest (0.26) at +1.45 eV."]}, "run_times": {"this_property": ["Our DFT code, r²SCAN single point with density of states, 2 runs (10 atoms, 256 k-points, 1,575-point k-mesh for the density of states): 20 to 22 s each on 16 vCPUs (AMD EPYC).", "Of these, the runs added for the analysis of the shells (methods run: r²SCAN) used 5.3 vCPU-minutes.", "Of these, the runs added for the analysis of the Fermi level (methods run: r²SCAN) used 5.9 vCPU-minutes.", "A calculation may also rest on runs that weren't added for it."]}}